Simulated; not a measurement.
{"formula": "ScCu2AgGa2", "space_group": "P-3m1", "property": "plasma frequency and Fermi velocity", "method": {"name": "r²SCAN", "program": "The DFT code and BoltzTraP2 26.3.1", "known_error": "In our tests on 28 metals, its plasma frequencies missed the measured ones by 13% in the median and were mostly too high, most of all in the magnets Fe and FeSn, at 1.7 and 2.6 times the measured."}, "notes": ["BoltzTraP2 interpolated the bands from 260 irreducible k-points. The sums over the Fermi surface are at 300 K, without spin–orbit coupling. The plasma frequency is Drude's, unscreened. All electrons are taken to have one mean free path λ, which isn't calculated. Correlations that make electrons heavier are left out."], "structure": {"cell": {"a": 4.251, "c": 5.944}, "sites": [["Sc", "1a", 0, 0, 0], ["Cu", "2d", "1/3", "2/3", 0.2642], ["Ag", "1b", 0, 0, 0.5], ["Ga", "2d", "1/3", "2/3", 0.744]], "relaxed_in": "r²SCAN", "starting_structure": "a calculated one from the Alexandria database"}, "values": {"plasma_frequency_eV": 5.4, "rms_fermi_velocity_1e5_m_per_s": 6.27, "resistivity_times_mean_free_path_1e-16_ohm_m2": 11.4, "lowest_plasma_frequency_eV": 5.21, "highest_plasma_frequency_eV": 5.76, "resistivity_times_mean_free_path_along_best_axis_1e-16_ohm_m2": 11.2, "resistivity_times_mean_free_path_along_worst_axis_1e-16_ohm_m2": 11.4}, "ground_state": {"method": "r²SCAN", "program": "dft", "energy_above_hull_meV_per_atom": 71, "magnetic_order": "none"}, "notes_on_the_results": {"notes": ["The plasma frequency is 5.21 eV in the ab plane and 5.76 along c, with a root mean square of 5.40. On their own k-mesh, these sums have 0.44 states per eV and atom at the Fermi level.", "The resistivity times λ is 11.4 × 10⁻¹⁶ Ω m² in the ab plane and 11.2 along c, with a harmonic mean of 11.4."]}, "run_times": {"this_property": ["r²SCAN single point with band energies, 3 runs (6 atoms, 486 k-points): from 11 s (bands at 101 k-points) to 24 s (bands at 320 k-points) on 4 vCPUs (Intel Xeon), summing to 50 s.", "BoltzTraP2, band interpolation and Boltzmann transport, 2 runs (6 atoms, 6 bands): 14 s (101 irreducible k-points) and 15 s (260 irreducible k-points) on 4 vCPUs (AMD EPYC).", "Together these used 5.3 vCPU-minutes."]}}